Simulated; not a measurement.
{"formula": "CdIn4As4Se", "space_group": "R3m", "property": "point defect", "of": {"defect": "Cr on In's site", "site": ["In", "3a", 0, 0, 0.3986]}, "method": {"name": "r²SCAN+rVV10 supercell at one k-point, searched from several starting structures in PBEsol, corrected for its size, and set against HSE06's band edges", "program": "VASP 6.6.1, with our DFT code for the band edges and the permittivity, and pydefect 0.10.1 for the correction", "known_error": "Twenty-nine levels of Ti to Cu, nearly all in tetrahedral semiconductors, were 0.2 eV from measured ones on average, but both in gaps of over 3.5 eV were 0.8 too high; formation energies were 0.5 eV off for Schottky and Frenkel pairs, nearly all in halides, and a like calculation of neutral oxygen vacancies was 0.8 eV off."}, "notes": ["Where Cr has a partly filled d or f shell, its levels are less sure, since r²SCAN misplaces such a shell.", "Only the nearest neighbours are listed, so longer bonds may be left out."], "caution": "Some of these results are doubtful; see the notes after them.", "structure": {"cell": {"a": 4.299, "c": 52.852}, "sites": [["Cd", "3a", 0, 0, 0], ["In", "3a", 0, 0, 0.1983], ["In", "3a", 0, 0, 0.3986], ["In", "3a", 0, 0, 0.5978], ["In", "3a", 0, 0, 0.7984], ["As", "3a", 0, 0, 0.049], ["As", "3a", 0, 0, 0.2484], ["As", "3a", 0, 0, 0.4488], ["As", "3a", 0, 0, 0.8486], ["Se", "3a", 0, 0, 0.6474]], "relaxed_in": "r²SCAN+rVV10", "starting_structure": "a calculated one, made by putting other elements into a structure from the Materials Project or the Crystallography Open Database and relaxing it with the learned potential PET-OMat"}, "values": {"host_band_gap_eV": 0.43, "stable_charges": [1, 0], "transition_levels": [{"charges": "+1/0", "above_valence_band_eV": 0.23, "below_conduction_band_eV": 0.21}], "formation_energy_with_fermi_level_at_valence_band_top_eV": {"+1": 1.18, "0": 1.41, "-1": 2.27}, "formation_energy_with_fermi_level_in_mid_gap_eV": 1.4, "growth_for_these_energies": {"favours_the_defect": "most", "chemical_potentials_from_elements_at_0_K_eV": {"Cr": -0.1, "In": 0.0}, "in_equilibrium_with": ["the phases into which the crystal would decompose, in its place", "solid InAs from the Materials Project", "solid CrAs from the Materials Project"]}, "unpaired_electrons": {"+1": 2, "0": 3}, "capture_of_a_carrier": {"charge_before": 0, "captures": "hole", "zero_phonon_line_eV": 0.23, "relaxation_energy_eV": 0.17, "mean_phonon_energy_meV": 19, "huang_rhys_factor": 9.1, "classical_barrier_to_nonradiative_capture_eV": 0.0, "emission_peak_if_radiative_eV": null, "emission_width_at_300_K_eV": null}}, "ground_state": {"method": "r²SCAN+rVV10", "program": "our DFT code", "energy_above_hull_meV_per_atom": 8, "magnetic_order": "none"}, "notes_on_the_results": {"notes": ["Charges from +3 to −3 were calculated, in a supercell of 70 atoms whose images lie 11.4 Å apart. There, at one mean-value k-point, away from Γ, VASP relaxed 40 defect structures with PBEsol, and then, with r²SCAN+rVV10, the best at each charge that the defect held. A relaxation stops, often at its first step in the second functional, once it is predicted to gain under 4 meV more in the first or 8 meV in the second, and that gain is counted. One that runs out of steps may have up to 50 meV left. The size correction (after Kumagai and Oba) uses a static permittivity of 12.9 to 13.0 by axis, from our DFT code's perturbation theory with r²SCAN. That functional gives this crystal a direct gap of only 0.16 eV, so the permittivity is a rough one, from a coarse k-mesh that avoids the points of high symmetry. Of three sites it is on the one that is lowest at a charge of +3, by 0.11 and 0.27 eV in PBEsol. Its other charges were started only there, and on another site its levels may differ. Of the four sites that In has, only three were calculated.", "Aligned by the mean electrostatic potential, HSE06's valence-band top lies 0.14 eV below r²SCAN+rVV10's, and its conduction-band bottom 0.16 eV above r²SCAN+rVV10's, whose gap is 0.13 eV with the supercell's settings. Unless it is said below, a deep level stays put while those edges move, so its depth changes by that edge's shift.", "No negative state was found to be stable in the gap (though the crossing (0/−1) lies only 0.43 eV inside the conduction band).", "At a charge of +1, with two unpaired electrons and 82% of the atoms' spin on one Cr, it has 4 As at 2.43 Å, where In had 4 As at 2.63 Å. At a charge of 0, with three unpaired electrons and 87% of the atoms' spin on one Cr, it has 4 As at 2.45 to 2.48 Å, where In had 4 As at 2.63 Å.", "These energies put the crystal 8 meV per atom above its competing phases of other formulas, which is within the functional's error, so it is taken as level with them, which narrows the chemical potentials' range or fixes them.", "At a charge of 0 the defect can capture a hole from the valence-band top, which frees 0.23 eV. The atoms then move, by 3.2 amu^½ Å in mass-weighted distance, and give 0.17 eV to phonons, so the emission peaks at 0.06 eV. Of that relaxation, 0.04 eV is the correction for the cell's size, mostly for the ions' polarisation beyond it. The motion and its forces are only those within the cell. By the forces that set off that motion, the phonons' mean energy is 19 meV, and so the Huang–Rhys factor is 9.1. That makes the band 0.13 eV wide at half its height in the cold, and 0.22 eV at 300 K. The two states' parabolas cross 0.00 eV up, which is the classical barrier to capture without light. Any error in HSE06's gap passes into these energies. Stiff modes rule the phonons' mean energy, so the Huang–Rhys factor is a lower bound. This isn't the light of a transition within Cr's own d or f shells, which wasn't calculated. By these energies so much of what the capture frees goes to phonons that it would hardly give light, so its peak and width are only for information. In our tests in GaN, this method's emission peaks were 0.15 to 0.9 eV too low.", "With the Fermi level at the valence-band top, the formation energy is 3.03 eV at a charge of +3 and 3.82 eV at −2. By these runs those charges are never stable, and in a larger cell the defect may not keep them.", "The remaining notes are on the crystal's structure and ground state.", "In r²SCAN+rVV10, a gap as narrow as this crystal's is often half the real one, or less."]}, "run_times": {"this_property": ["Our DFT code, r²SCAN single point, 2 runs (10 atoms): 9 s (49 k-points) and 22 s (169 k-points) on 4 vCPUs (AMD EPYC).", "Our DFT code, r²SCAN single point with band energies, 3 runs (10 atoms, 100 k-points): from 14 s (bands at 8 k-points) to 24 s (bands at 55 k-points) on 4 vCPUs (AMD EPYC), summing to 55 s.", "Our DFT code, HSE06 single point (10 atoms, 64 k-points): 96 s on 16 vCPUs (Intel Xeon).", "Our DFT code, HSE06 single point with band energies (10 atoms, 64 k-points, bands at 3 k-points): 1.9 min on 16 vCPUs (Intel Xeon 6975P-C).", "Our DFT code, r²SCAN single point with band energies (10 atoms, 100 k-points, bands at 4 k-points): 31 s on 4 vCPUs (Intel Xeon Platinum 8124M).", "Our DFT code, r²SCAN DFPT permittivity and Born charges with their ground state (10 atoms, 25 k-points): 6.9 min on 4 vCPUs (AMD EPYC).", "Our DFT code, r²SCAN DFPT Γ-point phonons with their ground state (10 atoms, 25 k-points): 43 min on 4 vCPUs (Intel Xeon Platinum 8488C).", "pydefect, finite-size charge corrections, 45 runs: 1 to 3 s each on 4 vCPUs, summing to 84 s.", "Its runs, timed or not, include those on the perfect crystal, and any on an element, but not those behind its hull of competing phases."]}}